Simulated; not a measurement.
{"material": "amorphous Ti₀.₆Zr₀.₄O₂ on monolayer MoTe₂", "family": "amorphous insulators on monolayer channels", "design": {"channel": "MoTe2", "host": "Ti", "guest": "Zr", "share": 0.4, "nitrogen": 0}, "what": "one periodic stack of amorphous Ti₀.₆Zr₀.₄O₂ and monolayer MoTe₂, with two interfaces", "formula": "Mo12Ti28Zr19H8O98Te24", "method": "A stack is periodic, with one perfect trigonal prismatic sheet of 12 formula units between the two faces of a film of the insulator. The film was melted and quenched alone by the learned potential PET-MAD, with every mass set to 25 u, and four hydrogens on each face, which extra anions balance (two H₂O in an oxide). Restraints kept it within 21 Å, the anions apart, and each hydrogen on an anion near its face. That potential, with D3's dispersion, laid the sheet on the film and set the stack's height. Then r²SCAN+rVV10 relaxed its atoms for up to about eight steps at Γ, and r²SCAN at one other k-point lined up the sheet and the film's middle by the potentials at their atoms. The insulator's edges are medians over 6 cells of the glass alone, which PET-MAD quenched and r²SCAN relaxed. They are from PBE0 with 1/ε∞ of exact exchange, in one snapshot of PET-MAD's zero-point and 300 K vibrations. The sheet is cut from the 2H crystal, as r²SCAN+rVV10 relaxes that. Its edges are the free sheet's in HSE06, each moved as spin–orbit coupling moves r²SCAN's. The code is our DFT code, but for the crystal, the spin–orbit shifts and the glass's ε∞, which are VASP's.", "check_against_measurements": {"summary": "This method failed its check, against 20 barriers for holes by photoemission on MoS₂ and WS₂ of one or more layers. A change of insulator was 1.31 eV off (root mean square), where 0.5 was allowed and predicting no change gives 1.28. The values were 1.0 eV off, and the worst, one each of TiO₂ and ZnO, 2.5 eV. Three changes of channel on silica were 0.95 eV off, against 0.57. Six conduction edges by internal photoemission were from 0.4 eV too low to 1.4 eV too high. These figures are from before hydrogen was tethered to the anions in the melt. The channel's gap, which the barrier for electrons subtracts, is unchecked, as are the density, the permittivity and the bonds.", "properties": {}}, "caveats": ["The barriers rest on the dipoles of the film's faces, which the potential and the assumed amount of hydrogen set, and the standard errors leave that out. The potential feels no long-range field, and nothing keeps a film unpolarised. So a stack's barriers are for the film's middle, between faces whose own can differ by 2 eV. An insulator that is grown on a sheet may meet it quite differently, and its screening of the sheet's gap isn't included.", "A stack has a gap if r²SCAN gives it over 0.3 eV at its one k-point. The others are averaged in, and the mean is unsound if they are the majority.", "By our own rule, a cell is partly crystallised if its cations' strongest Bragg peak is over half a perfect crystal's. Glassy ones have 0.15 to 0.4 of it, and some lie between.", "The hybrid's gaps of these glasses can miss those of real films by about 2 eV either way. Silica's is 9.9 eV against a measured 8.9 (Afanas'ev and Stesmans, 2000).", "The quick quench leaves defects in some films, such as molecules of water, or silicon with under four anions."], "this_stack": {"electron_barrier_ev": -0.094, "hole_barrier_ev": 3.689, "r2scan_gap_at_one_k_point_ev": 0.75}, "mean_of_all_stacks": {"electron_barrier_ev": 0.27, "hole_barrier_ev": 3.325, "percent_with_a_gap": 100.0}, "partly_crystallised": false, "strongest_bragg_peak_of_the_cations": 0.201, "closest_pair_across_without_hydrogen": {"atoms": "Te–O", "angstrom": 3.11}, "hydrogens_on_no_anion": 0, "oxygens_with_two_or_more_hydrogens": 1, "quench_ps": 15.0, "structure_from_learned_potential": {"lattice_angstrom": [[12.271, 0.0, 0.0], [-6.135, 10.627, 0.0], [0.0, 0.0, 24.516]], "sites_fractional": [["Mo", 0.1488, 0.6529, 0.0638], ["Te", 0.8171, 0.3212, 0.9902], ["Te", 0.8134, 0.3204, 0.1352], ["Mo", 0.317, 0.9891, 0.0648], ["Te", 0.9842, 0.6557, 0.9903], ["Te", 0.9833, 0.6534, 0.1368], ["Mo", 0.1507, 0.1552, 0.0662], ["Te", 0.8184, 0.8205, 0.99], ["Te", 0.8174, 0.8217, 0.1376], ["Mo", 0.3171, 0.4883, 0.0652], ["Te", 0.986, 0.1551, 0.9913], ["Te", 0.982, 0.1549, 0.1381], ["Mo", 0.4848, 0.8208, 0.0636], ["Te", 0.1506, 0.4871, 0.9911], ["Te", 0.1487, 0.4872, 0.138], ["Mo", 0.4841, 0.3214, 0.0651], ["Te", 0.1495, 0.9893, 0.9925], ["Te", 0.1506, 0.9875, 0.139], ["Mo", 0.6511, 0.6558, 0.0641], ["Te", 0.3167, 0.3208, 0.9925], ["Te", 0.3186, 0.3224, 0.1391], ["Mo", 0.8187, 0.9874, 0.0633], ["Te", 0.4832, 0.6535, 0.991], ["Te", 0.4847, 0.6555, 0.1381], ["Mo", 0.6485, 0.1538, 0.0627], ["Te", 0.3171, 0.8207, 0.992], ["Te", 0.3167, 0.82, 0.1361], ["Mo", 0.8169, 0.489, 0.0631], ["Te", 0.482, 0.155, 0.9908], ["Te", 0.485, 0.1547, 0.1382], ["Mo", 0.9839, 0.8214, 0.0646], ["Te", 0.6491, 0.4878, 0.9908], ["Te", 0.652, 0.4897, 0.1374], ["Mo", 0.9832, 0.3212, 0.0641], ["Te", 0.651, 0.987, 0.99], ["Te", 0.6525, 0.9888, 0.135], ["O", 0.0703, 0.3478, 0.5299], ["Zr", 0.9623, 0.551, 0.6968], ["O", 0.7764, 0.4941, 0.7072], ["O", 0.6677, 0.0261, 0.6688], ["Zr", 0.3927, 0.0913, 0.6348], ["Ti", 0.3867, 0.4246, 0.4248], ["O", 0.8129, 0.9615, 0.5813], ["O", 0.5163, 0.5894, 0.2985], ["O", 0.1287, 0.2775, 0.3381], ["Zr", 0.734, 0.6175, 0.5381], ["Ti", 0.8416, 0.2254, 0.2899], ["O", 0.5396, 0.5531, 0.4015], ["Ti", 0.3923, 0.8064, 0.572], ["O", 0.1113, 0.3227, 0.6356], ["O", 0.7969, 0.7446, 0.7932], ["Ti", 0.1135, 0.9251, 0.4146], ["O", 0.7349, 0.5712, 0.4528], ["Ti", 0.4469, 0.6399, 0.3491], ["O", 0.6977, 0.1364, 0.2486], ["O", 0.3301, 0.7647, 0.6396], ["Ti", 0.7036, 0.0196, 0.5979], ["Zr", 0.1898, 0.9138, 0.543], ["O", 0.6105, 0.0404, 0.4447], ["O", 0.1425, 0.8053, 0.4574], ["Ti", 0.0556, 0.2271, 0.4821], ["O", 0.0199, 0.7687, 0.7091], ["O", 0.9235, 0.3672, 0.246], ["O", 0.9226, 0.1551, 0.7222], ["Zr", 0.9814, 0.7949, 0.793], ["O", 0.474, 0.0104, 0.8095], ["Zr", 0.2326, 0.8317, 0.7005], ["Ti", 0.5754, 0.6078, 0.6392], ["O", 0.393, 0.9692, 0.5708], ["O", 0.1388, 0.5463, 0.307], ["O", 0.377, 0.3285, 0.3571], ["O", 0.0858, 0.1441, 0.5439], ["O", 0.1577, 0.6444, 0.7082], ["Zr", 0.5568, 0.9745, 0.746], ["O", 0.2646, 0.101, 0.5752], ["Zr", 0.9391, 0.6174, 0.4434], ["Ti", 0.9152, 0.9862, 0.3301], ["O", 0.4063, 0.7887, 0.7399], ["O", 0.2048, 0.8831, 0.7775], ["O", 0.4001, 0.5743, 0.6311], ["O", 0.2846, 0.9766, 0.8879], ["O", 0.7477, 0.6264, 0.3421], ["O", 0.5576, 0.868, 0.5785], ["O", 0.2251, 0.6359, 0.4126], ["O", 0.8925, 0.1118, 0.2984], ["O", 0.676, 0.4305, 0.5408], ["Ti", 0.9842, 0.3424, 0.5892], ["Ti", 0.6347, 0.3854, 0.4534], ["Ti", 0.975, 0.4985, 0.2942], ["Zr", 0.222, 0.7369, 0.3447], ["O", 0.0513, 0.5058, 0.6183], ["O", 0.8489, 0.8784, 0.6979], ["O", 0.3772, 0.7207, 0.3152], ["O", 0.9106, 0.6431, 0.524], ["O", 0.007, 0.6192, 0.3633], ["Zr", 0.325, 0.6356, 0.6961], ["O", 0.0505, 0.0348, 0.3771], ["Ti", 0.6409, 0.37, 0.6757], ["Zr", 0.2966, 0.1969, 0.5031], ["O", 0.9265, 0.3645, 0.3468], ["O", 0.5677, 0.3655, 0.2622], ["O", 0.7857, 0.8809, 0.3707], ["O", 0.5942, 0.9508, 0.3448], ["O", 0.6435, 0.1149, 0.5561], ["Ti", 0.3313, 0.0124, 0.8157], ["Zr", 0.7948, 0.2567, 0.4213], ["O", 0.9869, 0.3029, 0.4311], ["Ti", 0.2267, 0.6909, 0.4818], ["O", 0.1323, 0.8561, 0.3444], ["O", 0.2683, 0.0697, 0.3874], ["Ti", 0.9952, 0.0507, 0.7204], ["O", 0.1737, 0.7407, 0.5549], ["O", 0.364, 0.8929, 0.3784], ["O", 0.964, 0.6092, 0.7818], ["Ti", 0.6996, 0.2962, 0.5658], ["O", 0.6096, 0.3638, 0.3831], ["O", 0.4133, 0.997, 0.6972], ["O", 0.9348, 0.6108, 0.264], ["O", 0.4909, 0.8996, 0.25], ["O", 0.1984, 0.9094, 0.6349], ["O", 0.5253, 0.2721, 0.7252], ["Ti", 0.5066, 0.8926, 0.4074], ["O", 0.3224, 0.1973, 0.6688], ["Ti", 0.2877, 0.0132, 0.3176], ["Zr", 0.1167, 0.4154, 0.3712], ["O", 0.5421, 0.7577, 0.4069], ["Zr", 0.9318, 0.7283, 0.3198], ["O", 0.1347, 0.0068, 0.4817], ["Ti", 0.8012, 0.2074, 0.6938], ["O", 0.9528, 0.3737, 0.71], ["O", 0.7771, 0.7853, 0.4914], ["O", 0.9512, 0.6417, 0.6245], ["O", 0.1536, 0.2154, 0.7167], ["Zr", 0.7163, 0.7217, 0.4124], ["O", 0.3489, 0.4934, 0.4809], ["O", 0.0562, 0.5678, 0.4876], ["O", 0.0252, 0.9791, 0.776], ["O", 0.8736, 0.3926, 0.5521], ["O", 0.4588, 0.3424, 0.4691], ["O", 0.024, 0.8052, 0.8708], ["O", 0.544, 0.2443, 0.6075], ["O", 0.8586, 0.1895, 0.6123], ["Ti", 0.0109, 0.5891, 0.5652], ["O", 0.0079, 0.8715, 0.5653], ["O", 0.4201, 0.4206, 0.7622], ["O", 0.3144, 0.6445, 0.5357], ["O", 0.7481, 0.3087, 0.6454], ["O", 0.2085, 0.257, 0.4436], ["O", 0.9115, 0.0803, 0.4717], ["O", 0.5641, 0.4642, 0.6524], ["O", 0.3276, 0.1547, 0.7961], ["O", 0.2595, 0.8617, 0.2719], ["O", 0.9327, 0.8781, 0.2859], ["O", 0.8234, 0.4257, 0.4329], ["O", 0.9351, 0.7797, 0.4082], ["Ti", 0.0853, 0.3266, 0.7097], ["O", 0.5476, 0.5826, 0.5556], ["Zr", 0.948, 0.8166, 0.6445], ["O", 0.5806, 0.6762, 0.7076], ["O", 0.3861, 0.0915, 0.4893], ["Ti", 0.7177, 0.798, 0.7474], ["O", 0.3126, 0.3388, 0.5647], ["Ti", 0.374, 0.2641, 0.7409], ["Ti", 0.5807, 0.062, 0.3018], ["Zr", 0.1819, 0.1988, 0.6237], ["O", 0.6677, 0.904, 0.7711], ["Ti", 0.3748, 0.513, 0.5537], ["Ti", 0.2141, 0.1901, 0.3527], ["O", 0.6971, 0.1683, 0.7475], ["O", 0.7136, 0.1907, 0.3481], ["Ti", 0.5038, 0.0472, 0.5021], ["O", 0.6465, 0.2448, 0.4804], ["O", 0.3996, 0.8608, 0.4856], ["O", 0.7568, 0.6982, 0.6151], ["O", 0.2296, 0.1128, 0.2909], ["Zr", 0.568, 0.4617, 0.3261], ["O", 0.4547, 0.0994, 0.2987], ["O", 0.3088, 0.4955, 0.3758], ["O", 0.2158, 0.4675, 0.7337], ["Zr", 0.9199, 0.9595, 0.5251], ["O", 0.0487, 0.0227, 0.6513], ["H", 0.5531, 0.8943, 0.2277], ["H", 0.326, 0.8752, 0.2469], ["H", 0.5359, 0.2757, 0.2635], ["H", 0.4501, 0.8214, 0.2756], ["H", 0.9384, 0.5491, 0.811], ["H", 0.4864, 0.5008, 0.7489], ["H", 0.3267, 0.9391, 0.9069], ["H", 0.1106, 0.8537, 0.8829]]}, "structure_after_r2scan": {"lattice_angstrom": [[12.271, 0.0, 0.0], [-6.135, 10.627, 0.0], [0.0, 0.0, 24.516]], "sites_fractional": [["Mo", 0.1288, 0.6353, 0.0608], ["Te", 0.7987, 0.3045, 0.9875], ["Te", 0.7959, 0.3049, 0.1331], ["Mo", 0.3001, 0.9746, 0.0621], ["Te", 0.9653, 0.6383, 0.9868], ["Te", 0.9652, 0.6367, 0.1346], ["Mo", 0.1317, 0.1404, 0.0635], ["Te", 0.8012, 0.8048, 0.9873], ["Te", 0.7996, 0.8045, 0.1349], ["Mo", 0.3009, 0.4731, 0.0619], ["Te", 0.9683, 0.1392, 0.9878], ["Te", 0.9644, 0.1387, 0.1365], ["Mo", 0.4666, 0.8017, 0.0605], ["Te", 0.1318, 0.4694, 0.9883], ["Te", 0.1313, 0.4705, 0.1346], ["Mo", 0.4663, 0.3051, 0.0625], ["Te", 0.1314, 0.9744, 0.9904], ["Te", 0.1319, 0.9712, 0.1359], ["Mo", 0.632, 0.64, 0.0608], ["Te", 0.2991, 0.3046, 0.9894], ["Te", 0.3007, 0.307, 0.1363], ["Mo", 0.8037, 0.9723, 0.0608], ["Te", 0.4654, 0.6366, 0.9868], ["Te", 0.4669, 0.639, 0.1356], ["Mo", 0.6306, 0.1382, 0.0606], ["Te", 0.2986, 0.8041, 0.9899], ["Te", 0.2979, 0.8026, 0.1327], ["Mo", 0.7998, 0.4731, 0.0603], ["Te", 0.4657, 0.1404, 0.9883], ["Te", 0.467, 0.1387, 0.136], ["Mo", 0.9656, 0.8032, 0.0617], ["Te", 0.6311, 0.4716, 0.988], ["Te", 0.6348, 0.4749, 0.1343], ["Mo", 0.9641, 0.3026, 0.0615], ["Te", 0.6342, 0.9712, 0.9877], ["Te", 0.6349, 0.9708, 0.1313], ["O", 0.0718, 0.353, 0.529], ["Zr", 0.971, 0.5574, 0.6967], ["O", 0.7856, 0.5064, 0.7065], ["O", 0.6729, 0.0305, 0.669], ["Zr", 0.3977, 0.0961, 0.636], ["Ti", 0.3855, 0.4265, 0.426], ["O", 0.8213, 0.9665, 0.5825], ["O", 0.5143, 0.5924, 0.3021], ["O", 0.1311, 0.2696, 0.3337], ["Zr", 0.7407, 0.6225, 0.5388], ["Ti", 0.837, 0.2245, 0.2882], ["O", 0.538, 0.5553, 0.4038], ["Ti", 0.4012, 0.8141, 0.5734], ["O", 0.115, 0.327, 0.6357], ["O", 0.8023, 0.7482, 0.7925], ["Ti", 0.1157, 0.9262, 0.4166], ["O", 0.7344, 0.5729, 0.4544], ["Ti", 0.4427, 0.641, 0.3518], ["O", 0.6965, 0.1313, 0.2466], ["O", 0.3396, 0.7726, 0.641], ["Ti", 0.7107, 0.0241, 0.5983], ["Zr", 0.1999, 0.922, 0.5429], ["O", 0.6104, 0.0469, 0.442], ["O", 0.152, 0.8166, 0.4602], ["Ti", 0.0565, 0.2288, 0.4827], ["O", 0.0285, 0.7749, 0.7091], ["O", 0.9246, 0.3689, 0.247], ["O", 0.9252, 0.1597, 0.7218], ["Zr", 0.9874, 0.7988, 0.793], ["O", 0.4802, 0.0143, 0.8101], ["Zr", 0.2409, 0.8383, 0.7019], ["Ti", 0.583, 0.6124, 0.6401], ["O", 0.4015, 0.9764, 0.5722], ["O", 0.1387, 0.5434, 0.3096], ["O", 0.3794, 0.3325, 0.3587], ["O", 0.0927, 0.1515, 0.5447], ["O", 0.165, 0.6503, 0.708], ["Zr", 0.5632, 0.9804, 0.7472], ["O", 0.2695, 0.1081, 0.5777], ["Zr", 0.9401, 0.6158, 0.4439], ["Ti", 0.918, 0.9909, 0.3322], ["O", 0.4123, 0.7944, 0.7411], ["O", 0.2117, 0.8906, 0.7776], ["O", 0.4077, 0.5805, 0.6325], ["O", 0.2852, 0.9719, 0.8873], ["O", 0.749, 0.6322, 0.3449], ["O", 0.566, 0.8714, 0.5792], ["O", 0.2521, 0.6665, 0.4145], ["O", 0.8911, 0.1158, 0.3025], ["O", 0.6821, 0.435, 0.5427], ["Ti", 0.9894, 0.3477, 0.5894], ["Ti", 0.6333, 0.3878, 0.4545], ["Ti", 0.9748, 0.4982, 0.2952], ["Zr", 0.2218, 0.7369, 0.3444], ["O", 0.0602, 0.5123, 0.6176], ["O", 0.8534, 0.884, 0.6973], ["O", 0.3763, 0.7225, 0.3164], ["O", 0.9157, 0.646, 0.5245], ["O", 0.0129, 0.6213, 0.366], ["Zr", 0.3332, 0.6416, 0.6971], ["O", 0.0547, 0.0369, 0.3781], ["Ti", 0.6519, 0.3788, 0.6764], ["Zr", 0.2954, 0.2008, 0.5049], ["O", 0.9213, 0.3629, 0.3474], ["O", 0.5699, 0.3707, 0.2647], ["O", 0.7911, 0.8866, 0.3747], ["O", 0.5993, 0.9518, 0.3441], ["O", 0.6495, 0.1174, 0.5555], ["Ti", 0.3379, 0.0171, 0.8174], ["Zr", 0.793, 0.2564, 0.4187], ["O", 0.9831, 0.2967, 0.4293], ["Ti", 0.2357, 0.6996, 0.4837], ["O", 0.134, 0.8574, 0.347], ["O", 0.2729, 0.0727, 0.3893], ["Ti", 0.999, 0.0551, 0.7206], ["O", 0.1808, 0.7476, 0.5563], ["O", 0.3696, 0.9082, 0.3735], ["O", 0.9728, 0.6137, 0.7816], ["Ti", 0.704, 0.2999, 0.5657], ["O", 0.6116, 0.3679, 0.3844], ["O", 0.4209, 0.0048, 0.6985], ["O", 0.9344, 0.6121, 0.2682], ["O", 0.4883, 0.9002, 0.2493], ["O", 0.2087, 0.9169, 0.6361], ["O", 0.5431, 0.282, 0.7289], ["Ti", 0.5066, 0.8971, 0.4045], ["O", 0.3321, 0.2048, 0.6723], ["Ti", 0.2978, 0.0105, 0.3206], ["Zr", 0.1118, 0.399, 0.3668], ["O", 0.5431, 0.7611, 0.4076], ["Zr", 0.9341, 0.7334, 0.3216], ["O", 0.1365, 0.0125, 0.4831], ["Ti", 0.807, 0.2116, 0.6938], ["O", 0.9592, 0.3792, 0.7094], ["O", 0.7822, 0.7886, 0.4928], ["O", 0.9605, 0.6482, 0.625], ["O", 0.1547, 0.2192, 0.7158], ["Zr", 0.716, 0.7252, 0.414], ["O", 0.3525, 0.497, 0.4834], ["O", 0.0651, 0.5748, 0.4873], ["O", 0.0292, 0.984, 0.7757], ["O", 0.8785, 0.398, 0.5532], ["O", 0.4588, 0.3435, 0.4702], ["O", 0.0317, 0.812, 0.8689], ["O", 0.5523, 0.2478, 0.6093], ["O", 0.8623, 0.1942, 0.612], ["Ti", 0.019, 0.5959, 0.5654], ["O", 0.0165, 0.8758, 0.5665], ["O", 0.4278, 0.4278, 0.7635], ["O", 0.3244, 0.6535, 0.5375], ["O", 0.7574, 0.3173, 0.6468], ["O", 0.2089, 0.2619, 0.445], ["O", 0.9152, 0.0797, 0.473], ["O", 0.5677, 0.4668, 0.6541], ["O", 0.3374, 0.1623, 0.7981], ["O", 0.256, 0.8591, 0.2728], ["O", 0.9329, 0.8815, 0.2883], ["O", 0.8239, 0.4259, 0.4349], ["O", 0.939, 0.7801, 0.4106], ["Ti", 0.0903, 0.3317, 0.71], ["O", 0.5541, 0.5863, 0.5574], ["Zr", 0.9552, 0.8224, 0.6453], ["O", 0.5878, 0.6816, 0.7081], ["O", 0.3817, 0.0906, 0.4922], ["Ti", 0.7243, 0.8038, 0.7478], ["O", 0.3177, 0.3446, 0.5673], ["Ti", 0.3939, 0.2727, 0.7435], ["Ti", 0.5794, 0.0589, 0.2992], ["Zr", 0.1896, 0.2048, 0.6264], ["O", 0.6746, 0.9099, 0.7718], ["Ti", 0.3812, 0.5182, 0.5555], ["Ti", 0.2211, 0.1855, 0.3514], ["O", 0.7037, 0.1732, 0.7479], ["O", 0.709, 0.1911, 0.3457], ["Ti", 0.5077, 0.0539, 0.502], ["O", 0.6436, 0.2465, 0.4824], ["O", 0.4056, 0.8701, 0.4867], ["O", 0.7636, 0.701, 0.6163], ["O", 0.2367, 0.1092, 0.292], ["Zr", 0.5695, 0.4666, 0.3271], ["O", 0.4591, 0.1042, 0.2969], ["O", 0.3015, 0.4945, 0.3791], ["O", 0.2222, 0.4727, 0.7329], ["Zr", 0.9272, 0.9622, 0.5259], ["O", 0.055, 0.0274, 0.6518], ["H", 0.5421, 0.8981, 0.2204], ["H", 0.3154, 0.8688, 0.2444], ["H", 0.5345, 0.2813, 0.2591], ["H", 0.4519, 0.8209, 0.2726], ["H", 0.9506, 0.555, 0.8113], ["H", 0.4936, 0.5078, 0.7496], ["H", 0.3193, 0.9272, 0.9074], ["H", 0.1156, 0.8584, 0.8847]]}, "definitions": "The barrier for holes is the channel's valence edge less the insulator's, and that for electrons is the insulator's conduction edge less the channel's. By our own rule, the glass's valence edge passes over one filled level for every 20 anions, which in oxides usually puts it 0.2 to 0.7 eV under the highest, and with nitrogen can put it further. Its conduction edge passes over up to as many empty levels that are spread over fewer than ten atoms.", "run_times": ["r²SCAN and HSE06 on the channel in our DFT code, 2 runs (3 to 12 atoms): 17 to 235 s each on 16 vCPUs (AMD EPYC, Intel Xeon).", "melt, quench and vibrations of the glass with PET-MAD, 6 runs (105 atoms): 2,243 to 2,755 s each on 4 vCPUs (AMD EPYC).", "r²SCAN relaxation of the glass in our DFT code, 6 runs (105 atoms): 144 to 437 s each on 16 vCPUs (AMD EPYC, Intel Xeon).", "levels of the glass in our DFT code, once with HSE06 and twice with dielectric-dependent PBE0, 6 runs (105 atoms): 324 to 544 s each on 16 vCPUs (AMD EPYC, Intel Xeon).", "melt and quench of the film with PET-MAD, 16 runs (153 atoms): 1,922 to 3,632 s each on 4 vCPUs (AMD EPYC, Intel Xeon).", "relaxation of the sheet on the film with PET-MAD and D3, 16 runs (189 atoms): 472 to 1,123 s each on 4 vCPUs (AMD EPYC).", "r²SCAN+rVV10 relaxation of the stack in our DFT code, 16 runs (189 atoms): 152 to 613 s each on 16 vCPUs (AMD EPYC, Intel Xeon)."]}